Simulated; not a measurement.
{"formula": "KAuBr2", "space_group": "R-3m", "property": "Mössbauer parameters", "of": {"nucleus": "197Au"}, "method": {"name": "r²SCAN+rVV10", "program": "dft", "known_error": "Those of linear gold(I) were 11 to 38% too small, and those of square-planar gold(III) up to 1.9 mm/s off, most of all where the measured one is near zero."}, "notes": ["Spin–orbit coupling is left out, which can move the gradients at and beside Au. In our tests it moved some heavy elements' by next to nothing, and Bi's in Bi₂Se₃ by over half.", "The remaining notes are on the crystal's structure and ground state.", "In our tests on compounds of Rh, Ir, Pd, Pt or Au with oxygen or a halogen, the gap in r²SCAN+rVV10 was typically 30 to 50% narrower than HSE06's, which may itself be too wide.", "With spin–orbit coupling a gap in r²SCAN+rVV10 is usually too narrow, so it needn't be nearer the real one than the gap without."], "structure": {"cell": {"a": 5.004, "c": 23.204}, "sites": [["K", "3a", 0, 0, 0], ["Au", "3b", 0, 0, 0.5], ["Br", "6c", 0, 0, 0.3968]], "relaxed_in": "r²SCAN+rVV10", "starting_structure": "a calculated one from the Alexandria database"}, "values": {"sites": {"Au": {"isomer_shift_mm_per_s": null, "quadrupole_splitting_mm_per_s": -3.83, "Vzz_1e21_V_per_m2": -36.1, "asymmetry": 0, "Vzz_axis": "along c (towards a neighbouring Br)"}}}, "ground_state": {"method": "r²SCAN+rVV10", "program": "dft", "energy_above_hull_meV_per_atom": 153, "magnetic_order": "none"}, "notes_on_the_results": {"notes": ["The parameters are for atoms at rest. Velocities are for the γ ray of 77.3 keV. The splitting has the sign of eQVzz, for the ground level's tabulated quadrupole moment Q of +547 mb (Stone, IAEA, INDC(NDS)-0833, 2021).", "At Au the isomer shift comes out as +0.27 mm/s.", "By Löwdin's projections in the DFT code, Au's d orbitals hold 9.75 electrons, and dxy + dx²−y² − (dxz + dyz)/2 − dz² is +0.23, with z along the axis of Vzz. These counts move charge from anions to cations, so they compare only between sites with like neighbours, and to about 0.03 electron. A positive imbalance makes Vzz more positive, but uneven p orbitals, which aren't counted, often outweigh it.", "The isomer shift is against a source in Pt, from the density at the nucleus by a straight line that is fitted to the measured shifts of 12 sites. It misses those by nearly a fifth of their range, so the shift isn't given as a value."]}, "run_times": {"this_property": ["r²SCAN+rVV10 single point with electric field gradients (4 atoms, 256 k-points): 8 s on 4 vCPUs (Intel Xeon).", "r²SCAN+rVV10 single point (4 atoms, 256 k-points): 16 s on 4 vCPUs (Intel Xeon).", "Together these used 96 vCPU-seconds."]}}